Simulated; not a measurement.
{"step": "RuCl4* → RuCl3* + Cl*", "covered_by": "CO*, 8 in the cell, or 7.9 a nm²", "face": "Ru(0001)", "about": "Part of a network of reactions for the thermal atomic layer deposition of Ru on itself. The slab was cut from the crystal at rev-vdW-DF2's lattice (a = 2.711, c = 4.276 Å), and is 6.4 Å thick, with its lowest 50% of atoms held. In rev-vdW-DF2's tests of this slab with Cl, CO and an adatom, a finer k-mesh than the energies' moved an energy of adsorption by up to 0.01 eV (0.5%), a wider cell (where the site was the same) by 0.01 eV (0.6%), and more held layers by 0.07 eV (3.3%), where the percentages are of those energies' mean size.", "method": "Plane-wave PAW DFT in our DFT code. rev-vdW-DF2 made the structures and vibrations, from starts that learned potentials proposed, and r²SCAN+rVV10, optB88-vdW and RPBE are single points on those structures. optB88-vdW is close kin to rev-vdW-DF2, so their agreement shows little. RPBE has no dispersion, so it binds large fragments too weakly, to the slab and to each other. A star marks what is adsorbed. Energies are electronic, with no zero-point energy unless they say so. PET-MAD ran with D3 dispersion. The slab is Ru64, with its lowest 32 atoms held, in a cell of 1.02 nm² by 25 Å, with a dipole correction. Its k-mesh is 2×2 shifted for structures and 3×3 shifted for energies, which are extrapolated from a Gaussian smearing of 0.2 eV. Each energy had a search for lower electronic states. rev-vdW-DF2's also tested for a magnet, and the other methods have spin only where it found one. In a bond or a structure the slab's atoms are marked (s) and the layer's (l), and z is from the slab's highest atom under the layer alone. Atoms count as bonded within 1.22 times the sum of their covalent radii plus 0.1 Å, and hollows of different stacking aren't told apart. Wavenumbers are with the slab held still, so by the reduced mass the stretch of a bond to one of its atoms is too low, by up to about half where that atom is much the lighter. The layer is held still too, so the stretch of a heavy atom's bond to one of its light atoms can be several times too low. The layer's copies are spectators, and whatever the equation names is added to them. Every structure has that same count, which stay whole on the slab but are arranged anew, and its energy is taken against the layer alone, as its own search arranged it, which needn't be the lowest way. What is added can squeeze the spectators into the rest of a small cell, which can cost more than on a wide face at this coverage. Only a metal atom that is added, bare or in a complex, may bond to spectators, and not if one of its ligands is their like. Any other bond to one counts as another species, and so as another step. Whether such a layer would form, or last at a process's temperature, isn't tested here. Each reactant and product is at its lowest found, in a cell of its own with the whole layer. But RuCl4* was sought by landing the free molecule, so a lower form may lie behind a barrier. A path may pass through such a form, and the values still count from the given one.", "the_layer_alone_in_rev-vdW-DF2": {"copies_by_their_bonds": {"C to 1 Ru": 8}}, "search": "The learned potential PET-MAD began 18 scans and 40 guesses with the bonds half made, tried tops in 112 further arrangements of the spectators, and refined the lowest. DFT tried 2 of its lowest paths, and a lower one may exist. Moves between sites, of the spectators too, are taken to be faster than the step.", "known_errors": ["Against 15 barriers of small molecules on Ru, Rh, Ir and NiAl, derived from measurements (three are those of functionals that match molecular beams, one of them RPBE), the mean absolute error was 0.41 eV (46% of the mean size) in rev-vdW-DF2, 0.50 (55%) in r²SCAN+rVV10, 0.35 (39%) in optB88-vdW and 0.16 (18%) in RPBE. On average rev-vdW-DF2 put the 7 from the gas 0.56 eV (77%) too low, the 5 splittings on the surface 0.29 eV (31%) too low and the 3 recombinations 0.28 eV (22%) too high. In rev-vdW-DF2, 29 differences between them of over 0.2 eV (0.87 on average) were 58% off, and 86% had the right sign. So rev-vdW-DF2 missed our pass mark (0.2 eV and 25%, with differences under 50% off and 85% right in sign). RPBE met it. Trends between faces are barely tested. No measured case had a halogen, a precursor or a large ligand, or was on Mo or a silicide.", "In all 26 whole reactions that were checked against tabulated enthalpies (of metal halides, carbonyls and RuO₄), all four methods put the way from the gaseous precursor to the film too far uphill, by a mean 1.6 to 1.9 eV a molecule (47% to 57% of the mean size). Their spread doesn't show this error, and how it's shared among the steps is unknown.", "That check is of clean faces. Among spectators only two values were checked, water's binding among O on Ru and CO's barrier to burning among O on Rh (with 0.44 of a layer, against the measured 0.5), and the mean absolute error was 0.18 eV (20% of the mean size) in rev-vdW-DF2, 0.33 (37%) in r²SCAN+rVV10, 0.18 (21%) in optB88-vdW and 0.27 (30%) in RPBE. These are too few for a pass.", "A lower arrangement may exist. A fragment that is no step's reactant has seldom had such a start.", "Of 161 random states and tops on covered faces, a search twice as long from another seed found one lower by over 0.1 eV for 29 (18%), by 1.12 eV at most, and only a higher one for 25. It found one for 1 of the 2 that had none.", "In 14 random cases with no spin in the narrower cells, VASP's r²SCAN+rVV10 gave the saddles' heights over their two ends within 0.008 eV of this program's on average (1.0% of their mean size), and 0.04 eV at worst."], "outcome": "The top is a saddle that was converged on DFT's forces, with a negative curvature along its mode. DFT relaxations from its two sides gave the structures before and after it. Those could stop at 0.05 eV/Å, so either may be a shelf and no true minimum.", "top_above_the_reactants_eV": {"covered": {"rev-vdW-DF2": 0.36, "r²SCAN+rVV10": 0.44, "optB88-vdW": 0.27, "RPBE": -0.18, "range": "0.62 eV, 198% of their mean size (0.17 eV without RPBE)"}, "clean": {"rev-vdW-DF2": 0.25, "r²SCAN+rVV10": 0.3, "optB88-vdW": 0.27, "RPBE": 0.28}}, "top_above_the_free_molecule_eV": {"covered": {"rev-vdW-DF2": -3.88, "r²SCAN+rVV10": -4.19, "optB88-vdW": -3.58, "RPBE": -0.28, "range": "3.91 eV, 131% of their mean size (0.61 eV without RPBE)", "signs": "agree"}, "clean": {"rev-vdW-DF2": -5.91, "r²SCAN+rVV10": -6.44, "optB88-vdW": -5.77, "RPBE": -3.63}}, "rise_of_the_top_from_the_clean_face_eV": {"rev-vdW-DF2": 2.03, "r²SCAN+rVV10": 2.25, "optB88-vdW": 2.19, "RPBE": 3.34, "range": "1.31 eV, 53% of their mean size (0.22 eV without RPBE)", "signs": "agree"}, "entrance": "PET-MAD pressed the molecule through the layer onto the slab and lifted it off in several ways, and DFT relaxed only the highest point of the lowest one or two, with the height of its centre held and springs that keep its bonds from stretching far, which can raise it. A point whose layer then moved by over 0.8 Å is passed over, so the easiest way in may be lower. It lay 5.9 Å from the slab, and at -0.18 eV against the free molecule in rev-vdW-DF2. So no clear barrier over the gas was seen, but the potential may hide one further in.", "rates": {"about": "By transition-state theory, at kT/h over the highest in free energy of the top and the two sides, with no tunnelling, diffusion or count of equivalent paths. Where two fragments meet, a constant is per site, and is to be multiplied by both coverages. The adsorbate's atoms vibrate harmonically on a rigid slab, with imaginary modes and those under 50 cm⁻¹ raised to that, which understates the entropy of what is loosely bound. They leave out the layer's own vibrations and the entropy of its arrangements. The products apart have no energy here, so no rise to them is counted.", "°C": [200, 300, 400], "forward": {"rev-vdW-DF2_zero_point_change_to_the_top_eV": -0.02, "rev-vdW-DF2_prefactor_over_the_top_at_300_°C_per_s": "1.1e+13", "log10_rate_constant_per_s": {"rev-vdW-DF2": [9.4, 10.1, 10.6], "r²SCAN+rVV10": [8.6, 9.4, 10.0], "optB88-vdW": [10.4, 10.9, 11.2], "RPBE": [13.0, 13.1, 13.1], "range": [4.4, 3.7, 3.1], "range_without_RPBE": [1.8, 1.5, 1.2]}}, "from_the_gas": {"about": "Of an ideal gas that is trapped at every collision, and then either leaves or takes this step, on 15 sites a nm². It assumes a free way to where the path begins, which may be a ready hole in the layer, so the real chance may be orders of magnitude lower.", "collisions_per_site_and_s_at_10_Pa": [5200.0, 4700.0, 4300.0], "log10_chance_per_collision_if_the_way_in_is_free": {"rev-vdW-DF2": [0.0, 0.0, 0.0], "r²SCAN+rVV10": [0.0, 0.0, 0.0], "optB88-vdW": [0.0, 0.0, 0.0], "RPBE": [-6.1, -6.0, -5.9], "range": [6.1, 6.0, 5.9], "range_without_RPBE": [0.0, 0.0, 0.0]}}}, "in_rev-vdW-DF2": {"apart": {"RuCl4*": "Ru to 3 Ru; Cl to 1 Ru (×2); Cl to 3 Ru (×2)"}, "along_the_path": {"before": {"eV_against_the_top_on_the_structures_mesh": -0.26, "parting_Ru1–Cl4_Å": 2.46, "bonded": "Ru to 3 Ru; Cl to 3 Ru (×2); Cl to 1 Ru; Ru to a spectator's C"}, "top": {"eV_against_the_top_on_the_structures_mesh": 0.0, "parting_Ru1–Cl4_Å": 3.06, "bonded": "Ru to 3 Ru; Cl to 3 Ru (×2); Cl to 1 Ru; Ru to a spectator's C"}, "after": {"eV_against_the_top_on_the_structures_mesh": -0.92, "parting_Ru1–Cl4_Å": 4.35, "bonded": "Ru to 3 Ru; Cl to 3 Ru (×3); Ru to a spectator's C"}}, "at_the_top": {"bonds_to_the_slab_Å": {"Ru1–Ru(s)": [2.61, 2.62, 2.74], "Cl2–Ru(s)": [2.53, 2.58, 2.72], "Cl4–Ru(s)": [2.33], "Cl5–Ru(s)": [2.53, 2.58, 2.71]}, "own_bonds_Å": {"Ru1–Cl2": 2.47, "Ru1–Cl3": 2.28, "Ru1–Cl5": 2.47}, "bader_charge_e": -0.77, "bader_charges_e": {"Ru1": 0.72, "Cl2": -0.35, "Cl3": -0.37, "Cl4": -0.41, "Cl5": -0.35}, "work_function_eV": {"the_layer_alone": 6.34, "with_it": 6.77}, "wavenumbers_cm-1": "102i 59 91 124 153 160 164 165 176 182 215 226 228 278 365", "to_the_nearest_spectators_Å": ["Ru1–C(l) 1.94", "Cl4–C(l) 2.87", "Cl4–C(l) 2.87"], "structure_Å": "Ru1 0.00 0.00 2.08; Cl2 1.00 2.25 2.02; Cl3 0.28 -0.17 4.33; Cl4 2.64 -1.53 2.20; Cl5 -1.45 -2.00 2.01; Ru(s) 1.07 0.91 -0.13; Ru(s) -0.25 -1.37 -0.13; Ru(s) -1.58 0.92 0.04; Ru(s) -0.24 3.27 -0.01; Ru(s) 2.43 3.27 -0.07; Ru(s) 2.48 -1.43 -0.13; Ru(s) -1.61 -3.73 -0.07; Ru(s) -2.95 -1.42 -0.01; C(l) -1.68 0.97 2.18; C(l) 3.84 1.05 1.82; C(l) 1.01 -3.87 1.82"}}, "notes": ["Each method takes the free molecule at its own lowest spin, with 0 unpaired electrons in rev-vdW-DF2, but 4 in r²SCAN+rVV10. On the surface they all began from rev-vdW-DF2's spin, so one that favours another may bind it too weakly, by up to several tenths of an eV.", "Where a top lies below the reactants or the products, the barrier is only the rise to the higher of those."], "doubts": ["Some of these results are doubtful; see the notes after them."], "notes_on_the_results": {"doubts": ["On PET-MAD 47 of 112 starts of RuCl4* on the clean face broke up, so it may split as it lands. Its state is only the lowest that stayed whole."]}, "run_times": ["a search for a fragment's layers with the learned potential PET-MAD (104 atoms): 2,716 s on 16 vCPUs (AMD EPYC).", "anneals by molecular dynamics, and relaxations with a learned potential, and not DFT (80 atoms): 136 s on one shared H100.", "relaxations with a learned potential, and not DFT (80 atoms): 2 s on one shared H100.", "rev-vdW-DF2 relaxation of a slab in our DFT code, 4 runs (80 atoms): 74 to 128 s each on 16 vCPUs (AMD EPYC).", "rev-vdW-DF2 single point on a slab in our DFT code, with a search for lower electronic states, 4 runs (80 to 85 atoms): 51 to 453 s each on 16 vCPUs (AMD EPYC, Intel Xeon).", "a search for a fragment's poses with the learned potential PET-MAD (69 atoms): 851 s on 16 vCPUs (AMD EPYC).", "a search for a step's saddles with the learned potential PET-MAD, 2 runs (69 to 85 atoms): 719 to 1,880 s each on 16 vCPUs (AMD EPYC).", "a search for a fragment's poses among spectators with the learned potential PET-MAD (85 atoms): 1,090 s on 16 vCPUs (Intel Xeon).", "rev-vdW-DF2 search for a saddle and its ends in our DFT code, with the learned potential PET-MAD choosing the steps (85 atoms): 823 s on 16 vCPUs (Intel Xeon).", "r²SCAN+rVV10 single point on a slab in our DFT code, with a search for lower electronic states, 2 runs (80 to 85 atoms): 234 to 245 s each on 16 vCPUs (AMD EPYC, Intel Xeon).", "optB88-vdW single point on a slab in our DFT code, with a search for lower electronic states, 2 runs (80 to 85 atoms): 61 to 140 s each on 16 vCPUs (AMD EPYC, Intel Xeon).", "RPBE single point on a slab in our DFT code, with a search for lower electronic states, 2 runs (80 to 85 atoms): 66 to 90 s each on 16 vCPUs (AMD EPYC, Intel Xeon).", "rev-vdW-DF2 force constants of an adsorbate by finite differences in our DFT code (85 atoms): 488 s on 16 vCPUs (AMD EPYC)."]}